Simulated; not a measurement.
{"property": "formation energy and charge levels of a defect in a 2D semiconductor or insulator", "host": "monolayer SnSe₂ (1T)", "formula": "SnSe2", "defect": "the atoms of SH on a site of Se", "symbol": "SH_Se", "series": ["Groups on a site of Se, in monolayer SnSe₂, with what is put in changing", "Monolayers with SH on the site of an anion, with the host changing"], "method": "Plane-wave PAW DFT in our DFT code, on a free-standing monolayer that repeats only in its plane, with no symmetry and no vibrations. r²SCAN+rVV10 made 93 rough relaxations in a cell of 36 sites at one k-point, from different sites, remade bonds, random moves and net spins, and from the lowest neutral shapes among 120 relaxations in a learned potential. The search had no starts from the learned potential PET-MAD. In 3,051 other cases its starts gave a neutral form over 0.1 eV (4% of a typical gap) below the other first starts' in 1.0%, and such a form of another defect in 2.4%. That test covered only neutral states. r²SCAN+rVV10 relaxed the lowest few at each charge in the main cell of 108 sites at Γ, and HSE06, which has no dispersion here, relaxed the lowest few of those, and each charge's shape at the next. r²SCAN+rVV10 also tried HSE06's lowest. rev-vdW-DF2 relaxed only r²SCAN+rVV10's lowest, or failing that HSE06's. Each of these three functionals has its own lattice, which is held. Forces were brought under 0.025 eV/Å. The charges from −2 to +2 were tried. The screened hybrid is a single point on HSE06's structure. It is r²SCAN with a share of exact exchange that follows the sheet's calculated screening, from 10% at short range to 100% at long range. Spin–orbit coupling is only in the values that name it, which are single points with any moment along the normal. Each listed charge's lowest state in the main cell was tested by our DFT code's search for lower electronic states. A charged cell is corrected to a lone defect by our own form of the dielectric-slab correction (after Komsa and others, Phys. Rev. X 4, 031044), with r²SCAN+rVV10's static polarisabilities and the far atoms' potentials.", "lab_check_and_known_error": "This kind missed its lab check for levels, sites and ionisation energies, and passed it for the type of doping. The levels were measured by tunnelling in Mo and W dichalcogenides on substrates, while these sheets are free, and are themselves uncertain by 0.1 to 0.35 eV. With spin–orbit shifts added, HSE06's one-electron levels missed 21 measured depths by 0.30 eV on average (14% of the gap, against a mark of 10%), mostly by being shallower, and ordered 87% of clearly different pairs rightly. Its charge transition levels missed 12 by 0.29 eV (15%), the screened hybrid's by 0.27 (14%), and both ordered only 55% rightly. HSE06 had the measured type of doping in 24 of 26 cases, and the site, shape or spin in 10 of 14, some of them measured on thicker crystals, and two hosts' ionisation energies missed by 3% on average. Before doubtful measurements were set aside those were 25 of 29, 10 of 15 and, for three hosts, 6%. No formation energy was checked against a measurement. In r²SCAN+rVV10, and mostly in Mo and W dichalcogenides, a cell about twice as large moved formation energies and levels by 0.02 eV on average (under 1% of the mean energy or gap), though a shallow carrier's can move by 0.2. In that functional VASP repeated 49 formation energies to 0.02 eV on average (0.7% of their mean size), and 99 levels to under 0.01 eV (0.3% of the gap). In 59 cases from across this kind, a search with three times the starts found an HSE06 state that was over 0.1 eV lower (4% of a typical gap) at 10 of 195 charges, by up to 0.85 eV, though at none in a Mo or W dichalcogenide.", "definitions": "A defect counts as named while its guests stay near their sites and no other atom leaves its own by most of a bond. Other defects of the same atoms, such as swaps, weren't searched in full. Charge transition levels are thermodynamic, between the lowest shapes and spins found at each charge, and include the weakly screened energy of charging a sheet in vacuum. Of the band gaps, only the screened hybrid's and G₀W₀'s have that energy too, so a level just beyond another method's edge (a negative depth) can be inside a free sheet's gap. The screened hybrid's depths can be a few tenths of an eV too large, as its gap is mostly wider than G₀W₀'s and lacks spin–orbit coupling. A substrate or a dielectric would narrow the gap, and make donors and acceptors shallower. A carrier spreads over the cell if its mean weight on the outer half of the atoms is over 60% of that on all. A charge that is only such a carrier isn't counted, and a method that doesn't hold a charge has no value for its levels. A defect that is positive at mid-gap acts as a donor, and one that is negative as an acceptor, while a neutral one may still be a deep trap. There two charges are given where a level lies within 0.1 eV, and a neutral defect's spread carrier counts as given up. The screening length is 2π times the in-plane polarisability. One-electron levels are Kohn–Sham eigenvalues above that method's valence band, aligned by the far atoms with no charge correction. They're among the ten bands on either side of the last filled one, less those that spread over the cell. Without spin or spin–orbit coupling each holds two electrons. HSE06's solid reservoirs have r²SCAN+rVV10's cells, which are scaled to its own minimum unless they hold layers, chains or molecules. In a limit that is rich in one of the host's elements, the monolayer sets the other's, and no further compound is considered. A method in which the monolayer is unstable against its elements has no such limits. Heights count from the bent sheet, and nearest atoms are in Å from the defect's middle, with z along the normal. Moments are Hirshfeld's. A small v is a vacancy.", "notes": ["At the charge +2, r²SCAN+rVV10 didn't hold a further hole at the defect.", "At the charge -2, r²SCAN+rVV10 didn't hold a further electron at the defect."], "host_values": {"lattice_constants_Å": {"HSE06": [3.823], "r²SCAN+rVV10": [3.815], "rev-vdW-DF2": [3.848]}, "bonds_in_HSE06_Å": {"Sn–Se": [2.7]}, "band_gap_eV": {"HSE06": 1.52, "screened hybrid": 2.36, "r²SCAN+rVV10": 1.1, "rev-vdW-DF2": 0.71, "r²SCAN+rVV10 with spin–orbit coupling": 1.08, "G₀W₀ from r²SCAN, on HSE06's structure": 2.19}, "valence_band_from_the_vacuum_eV": {"HSE06": -6.58, "screened hybrid": -7.05, "r²SCAN+rVV10": -6.34, "rev-vdW-DF2": -6.17, "r²SCAN+rVV10 with spin–orbit coupling": -6.29}, "static_screening_length_in_r²SCAN+rVV10_Å": 57.8, "carriers_trapped_by_the_perfect_sheet": {"about": "In the same cells and methods, the sheet with no defect was searched for a pair of holes or of electrons that traps itself, from joined atoms and broken bonds, and in HSE06 for a single carrier, from a few distortions. A positive depth means that they are lower trapped than in the band, and a negative one that the state is metastable. No barrier to trapping was calculated, and none of this was checked against a measurement.", "states": [{"carriers": "two holes", "structure_in_HSE06": "Of the host's atoms, these have drawn together: Se–Se from 3.82 to 2.39 Å. Of the host's atoms, these have drawn apart: Se–Sn from 2.70 to 3.85 Å (×2). The sheet bends by 0.2 Å across the cell.", "transition": "(+2/0)", "above_the_valence_band_eV": {"HSE06": -0.08, "screened hybrid": 0.24, "r²SCAN+rVV10": -0.44}}]}, "formation_energy_eV_per_formula_unit": {"HSE06": -1.22, "r²SCAN+rVV10": -1.11, "rev-vdW-DF2": -0.81}}, "formation_energy_when_neutral_eV": {"caution": "Some of these results are doubtful; see the notes after them.", "from α-S, H₂ gas and solid Se (P3_121)": {"HSE06": 0.47, "r²SCAN+rVV10": 0.35, "rev-vdW-DF2": 0.09}, "on the two limits": "They are lower bounds, since a guest's own compounds with the host's elements may form first, which can raise them by several eV.", "Sn-rich, with S from α-S and H from H₂ gas": {"HSE06": -0.14, "r²SCAN+rVV10": -0.21, "rev-vdW-DF2": -0.32}, "Se-rich, with S from α-S and H from H₂ gas": {"HSE06": 0.47, "r²SCAN+rVV10": 0.35, "rev-vdW-DF2": 0.09}, "notes_on_the_results": {"caution": ["A carrier spreads over the cell, so this value depends on the cell's size. In r²SCAN+rVV10 it moves by +0.17 eV from Γ to the zone's boundary."]}}, "charge_with_the_Fermi_level_at_mid_gap": {"HSE06": "+1", "screened hybrid": "+1", "r²SCAN+rVV10": "+1", "rev-vdW-DF2": "+1"}, "charges_stable_within_the_gap": {"HSE06": [1, 0], "screened hybrid": [1, 0, -1]}, "charge_transition_levels": [{"transition": "(+1/0)", "caution": "Some of these results are doubtful; see the notes after them.", "from_the_vacuum_eV": {"HSE06": -5.41, "screened hybrid": -5.43, "r²SCAN+rVV10": -5.56, "rev-vdW-DF2": -5.78, "r²SCAN+rVV10 with spin–orbit coupling": -5.55}, "above_the_valence_band_eV": {"HSE06": 1.17, "screened hybrid": 1.62, "r²SCAN+rVV10": 0.78, "rev-vdW-DF2": 0.4, "r²SCAN+rVV10 with spin–orbit coupling": 0.75}, "below_the_conduction_band_eV": {"HSE06": 0.35, "screened hybrid": 0.74, "r²SCAN+rVV10": 0.33, "rev-vdW-DF2": 0.31, "r²SCAN+rVV10 with spin–orbit coupling": 0.33}, "notes_on_the_results": {"caution": ["A carrier spreads over the cell, so this is a shallow, band-like level whose depth is mostly set by the cell's size, above all in the screened hybrid. In r²SCAN+rVV10 it moves by +0.15 eV from Γ to the zone's boundary."]}}, {"transition": "(0/-1)", "caution": "Some of these results are doubtful; see the notes after them.", "from_the_vacuum_eV": {"HSE06": -4.93, "screened hybrid": -4.98}, "above_the_valence_band_eV": {"HSE06": 1.65, "screened hybrid": 2.07}, "below_the_conduction_band_eV": {"HSE06": -0.12, "screened hybrid": 0.29}, "notes_on_the_results": {"caution": ["A carrier spreads over the cell at one of the two charges, so this value depends on the cell's size."]}}], "agreement_of_the_methods": "HSE06, r²SCAN+rVV10 and rev-vdW-DF2 agree on the sign of the formation energy from the elements, and span 0.38 eV, or 81% of the largest. HSE06, screened hybrid, r²SCAN+rVV10 and rev-vdW-DF2 agree on its charge at mid-gap. From the vacuum, the 4 functionals' (+1/0) levels span 0.37 eV, or 24% of HSE06's gap. From the vacuum, the 2 functionals' (0/-1) levels span 0.05 eV, or 3% of HSE06's gap.", "states": [{"charge": 1, "method": "HSE06", "net_spin_μB": 0, "structure": "One S lies 0.13 Å sideways from a site of Se, with 1 H at 1.34 Å and 2 Sn at 2.67 Å. From it, that site's other neighbours are 1 Sn at 3.19 Å. One H lies 1.03 Å outwards and 0.94 Å sideways from a site of Se, with 1 S at 1.34 Å.", "Bader_charges_e": ["S -0.52", "H +0.05"], "one_electron_levels_in_the_gap_eV": {"HSE06": [], "r²SCAN+rVV10 with spin–orbit coupling": []}, "charge_correction_eV": 0.57, "nearest_atoms": ["S -0.35 0.20 1.52", "H 0.35 -0.20 2.60", "Sn -0.41 -2.01 0.04", "Sn 1.54 1.36 0.03", "Sn -2.62 1.51 -0.29", "Se 3.40 0.26 1.60", "Se 1.48 -3.07 1.60", "Se 1.46 -0.85 -1.50", "Se -2.30 -0.82 -1.51", "Se -0.44 2.40 -1.52", "Se 1.43 3.55 1.57", "Se -2.36 -3.01 1.57", "Se -2.42 3.52 1.46", "Se -4.26 0.34 1.46"], "next_states_found": [{"higher_by_eV": {"HSE06": 0.02}, "net_spin_μB": 0, "structure": "One S lies 0.19 Å inwards from a site of Se, with 1 H at 1.35 Å and 3 Sn at 2.75 Å. One H lies 1.15 Å outwards from a site of Se, with 1 S at 1.35 Å."}]}, {"charge": 0, "method": "HSE06", "net_spin_μB": 1, "structure": "One S lies 0.15 Å sideways from a site of Se, with 1 H at 1.35 Å and 2 Sn at 2.67 Å. From it, that site's other neighbours are 1 Sn at 3.18 Å. One H lies 0.96 Å outwards and 1.07 Å sideways from a site of Se, with 1 S at 1.35 Å.", "Bader_charges_e": ["S -0.52", "H +0.04"], "electrons_spread_over_the_cell": 1, "one_electron_levels_in_the_gap_eV": {"HSE06": [], "r²SCAN+rVV10 with spin–orbit coupling": []}, "nearest_atoms": ["S 0.00 -0.46 1.54", "H 0.00 0.46 2.52", "Sn 1.94 0.57 0.03", "Sn -1.95 0.57 0.03", "Sn 0.00 -3.08 -0.27", "Se 1.90 2.73 1.60", "Se -1.92 2.74 1.59", "Se 0.00 1.62 -1.51", "Se -1.89 -1.64 -1.52", "Se 1.89 -1.64 -1.52", "Se 3.78 -0.60 1.58", "Se -3.79 -0.60 1.57", "Se -1.86 -3.95 1.48", "Se 1.86 -3.95 1.48"], "next_states_found": [{"higher_by_eV": {"HSE06": 0.01}, "net_spin_μB": 1, "structure": "One S lies 0.19 Å inwards from a site of Se, with 1 H at 1.35 Å and 3 Sn at 2.76 Å. One H lies 1.15 Å outwards from a site of Se, with 1 S at 1.35 Å."}]}, {"charge": -1, "method": "HSE06", "net_spin_μB": 0, "structure": "One S lies 0.22 Å sideways from a site of Se, with 1 H at 1.36 Å and 2 Sn at 2.68 Å. From it, that site's other neighbours are 1 Sn at 3.02 Å. One H lies 0.67 Å beyond the sheet's outer plane of atoms, leaning from its nearest atom, with 1 S at 1.36 Å.", "Bader_charges_e": ["S -0.53", "H +0.03"], "one_electron_levels_in_the_gap_eV": {"HSE06": ["1.08: filled, 65% on Se, 31% on Sn"]}, "charge_correction_eV": 0.51, "nearest_atoms": ["S 0.52 0.30 1.57", "H -0.52 -0.30 2.22", "Sn -1.24 1.54 -0.03", "Sn 0.71 -1.84 -0.03", "Se -1.21 -2.90 1.55", "Se -3.12 0.40 1.55", "Sn 2.72 1.57 -0.07", "Se -1.21 -0.70 -1.55", "Sn -3.13 -1.80 -0.01", "Se -1.21 3.70 1.58", "Se 2.60 -2.90 1.58", "Se 0.57 2.67 -1.58", "Se 2.60 -0.84 -1.58", "Se 2.64 3.87 1.61", "Se 4.68 0.35 1.61"]}], "lowest_neutral_shapes_of_the_search": [{"method": "r²SCAN+rVV10, roughly, in the small cell", "above_the_lowest_eV": 0.0, "net_spin_μB": 1, "structure": "One S lies 0.18 Å sideways from a site of Se, with 1 H at 1.36 Å and 2 Sn at 2.69 Å. From it, that site's other neighbours are 1 Sn at 3.05 Å. One H lies 0.77 Å outwards and 1.30 Å sideways from a site of Se, with 1 S at 1.36 Å."}, {"method": "r²SCAN+rVV10, roughly, in the small cell", "above_the_lowest_eV": 0.16, "net_spin_μB": 1, "structure": "One S lies 0.23 Å inwards from a site of Se, with 1 H at 1.35 Å and 3 Sn at 2.75 (×2) and 2.77 Å. One H lies 1.11 Å outwards and 0.06 Å sideways from a site of Se, with 1 S at 1.35 Å."}, {"method": "r²SCAN+rVV10, roughly, in the small cell", "above_the_lowest_eV": 0.17, "net_spin_μB": 1, "structure": "One S lies 0.19 Å outwards and 0.45 Å sideways from a site of Se, with 1 H at 1.35 Å and 2 Sn at 2.70 Å. From it, that site's other neighbours are 1 Sn at 3.46 Å. One H lies 0.25 Å outwards and 0.90 Å sideways from a site of Se, with 1 S at 1.35 Å."}], "run_times": ["r²SCAN+rVV10 single point in our DFT code (36 atoms): 18 s on 4 vCPUs (AMD EPYC).", "r²SCAN+rVV10 rough relaxations of the search, up to eight in turn, in our DFT code, 20 runs (37 atoms): 74 to 1,273 s each on 4 vCPUs (AMD EPYC 9755).", "relaxations with a learned potential, and not DFT (37 atoms): 6 s on one shared H100.", "r²SCAN+rVV10 single point in our DFT code, 4 runs (108 to 109 atoms): 64 to 248 s each on 16 vCPUs (AMD EPYC, AMD EPYC 9755).", "r²SCAN+rVV10 relaxation in our DFT code, 16 runs (109 atoms): 196 to 882 s each on 16 vCPUs (AMD EPYC 9755, Intel Xeon 6975P-C).", "HSE06 single point in our DFT code (108 atoms): 17 s on one H200.", "HSE06 relaxation in our DFT code, 7 runs (109 atoms): 16 to 41 s each on one H100.", "HSE06 search for a lower electronic state in our DFT code, 5 runs (109 atoms): 48 to 67 s each on one H100.", "r²SCAN+rVV10 search for a lower electronic state in our DFT code, in which at least one calculation stopped for want of memory (109 atoms): 312 s on 16 vCPUs (AMD EPYC 9755).", "r²SCAN+rVV10 search for a lower electronic state in our DFT code (109 atoms): 16 s on one H100.", "r²SCAN+rVV10 search for a lower electronic state in our DFT code, 3 runs (109 atoms): 439 to 663 s each on 16 vCPUs (AMD EPYC 9755).", "screened hybrid single point in our DFT code (108 atoms): 58 s on one H200.", "screened hybrid single point with a search for a lower electronic state in our DFT code, 3 runs (109 atoms): 75 to 176 s each on one H100.", "rev-vdW-DF2 single point in our DFT code (108 atoms): 41 s on 16 vCPUs (AMD EPYC).", "rev-vdW-DF2 relaxation with a search for a lower electronic state in our DFT code, 3 runs (109 atoms): 236 to 637 s each on 16 vCPUs (AMD EPYC 9755).", "r²SCAN+rVV10 spin–orbit single point in our DFT code (108 atoms): 20 s on one H200.", "r²SCAN+rVV10 spin–orbit single point with a search for a lower electronic state in our DFT code, 2 runs (109 atoms): 16 to 45 s each on one H100."]}